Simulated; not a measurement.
{"material": "amorphous Si₉₅Ti₅ oxide", "family": "silicate glasses and oxynitrides", "design": {"base": "Si", "second": "Ti", "second_percent": 5, "third": null, "third_percent": 0, "fourth": null, "fourth_percent": 0, "nitrogen": 0}, "nominal_atomic_percent": {"O": 66.67, "Si": 31.67, "Ti": 1.67}, "method": "One cell of this glass, which learned potentials quenched from the melt and DFT then relaxed. One cell's values scatter about the glass's. Springs kept the hot anions from pairing. So fast a quench leaves more disorder than a real glass has, and the composition may really crystallise or unmix. VASP then calculated the cells in r²SCAN+rVV10 at one k-point, without spin. A cell counts as relaxed if no force is over 0.15 eV/Å. A learned potential proposes how the ions follow a strain or a field, and directions in which it slides are pinned. That can leave one cell's modulus a fifth too high. The moduli are Voigt's averages, an upper bound. Neighbours are counted within 1.32 times the cation's usual distance to its three nearest anions, and their means are over the cations. The mean bond length averages each kind of bond's median. The formation energy is from the elements' crystals and molecules, whose runs had their own cutoff and k-meshes, with no correction. The electrons' responses are plain r²SCAN's. The spectrum is of independent electrons on a finer mesh, with the empty bands raised by HSE06's shift. Tauc's line is fitted where α is 30,000 to 100,000 per cm, and no gap is given where it ends well below the cells' lowest transitions. The index is at 633 nm, from ε∞ in a finite field, with that spectrum's dispersion.", "check_against_measurements": {"summary": "Against measurements on dense films and bulk glasses of oxides and oxynitrides, this method's mean error, and its root-mean-square error in a change, were: density 1% low and 5% (45 cases); Young's modulus 18% low and 21% (29 cases); index 1% high and 3% (34 cases); dielectric constant κ 3% low and 37% (76 cases); Tauc gap 13% low and 23% (31 cases, and 1 with no value). Over amorphous materials of all sorts, they were 1% high and 2% for 50 bond lengths, and 1% high and 13% for 53 coordination numbers. No formation energy or thermal conductivity was compared.", "properties": {"density": {"bar": "met", "least_change_taken_as_resolved": "12%"}, "Young's modulus": {"bar": "missed, with an error in a change of 21% (23% among films), against a bar of 11% and 64% for predicting no change", "least_change_taken_as_resolved": "26%"}, "refractive index": {"bar": "missed, with an error in a change of 4.1% among films, against a bar of 3.5% and 19% for predicting no change", "least_change_taken_as_resolved": "7%"}, "dielectric constant κ": {"bar": "missed, with an error in a change of 37% (45% among films), against a bar of 15% and 90% for predicting no change", "least_change_taken_as_resolved": "57%"}, "Tauc gap": {"bar": "missed, with an error in a change of 23%, against a bar of 9% and 39% for predicting no change", "least_change_taken_as_resolved": "26%"}, "mean bond length": {"bar": "missed, with an error in a change of 2.7% among films, against a bar of 2% and 22% for predicting no change", "least_change_taken_as_resolved": "4%"}, "mean coordination number": {"bar": "missed, with an error in a change of 13% (15% among films), against a bar of 10% and 69% for predicting no change", "least_change_taken_as_resolved": "17%"}}}, "atoms_in_the_cell": {"O": 66, "Si": 32, "Ti": 1}, "density_g_per_cm3": 2.159, "youngs_modulus_gpa": 68.127, "mean_coordination": 4.03, "mean_bond_length_angstrom": 1.627, "formation_energy_ev_per_atom": -2.975, "bulk_modulus_gpa": 39.232, "shear_modulus_gpa": 28.138, "failures": [], "structure_from_the_learned_potential": {"cubic_cell_side_angstrom": 11.562, "positions_angstrom": {"O": [[4.433, 0.793, 0.892], [5.485, 3.851, 6.789], [2.196, 7.097, 1.322], [3.938, 4.458, 8.93], [2.331, 3.136, 10.073], [4.859, 6.869, 7.248], [7.553, 10.475, 1.123], [4.63, 2.281, 4.837], [1.612, 7.627, 8.221], [2.736, 10.454, 1.832], [7.345, 5.77, 6.97], [5.887, 9.13, 6.241], [9.127, 7.527, 2.675], [4.425, 9.961, 11.403], [6.39, 8.261, 10.847], [1.376, 5.043, 8.411], [6.547, 0.634, 10.904], [0.036, 6.477, 3.251], [2.883, 0.922, 3.267], [1.337, 9.135, 11.233], [10.914, 6.492, 9.111], [6.625, 10.038, 3.726], [6.462, 2.511, 1.215], [11.194, 8.994, 3.381], [2.477, 5.499, 3.862], [9.284, 7.626, 7.516], [11.4, 3.051, 6.442], [8.634, 7.143, 10.074], [8.699, 1.203, 0.699], [11.198, 7.7, 1.005], [1.803, 7.682, 4.914], [1.947, 2.574, 4.917], [0.445, 5.41, 5.509], [10.344, 9.064, 9.418], [6.322, 5.86, 9.52], [8.691, 3.04, 2.592], [9.255, 10.635, 3.074], [4.067, 7.379, 11.179], [2.022, 10.16, 8.92], [0.848, 0.684, 6.575], [9.791, 4.04, 4.638], [8.82, 11.031, 10.237], [1.307, 6.579, 10.639], [4.384, 5.991, 2.109], [2.222, 10.206, 4.408], [6.742, 7.57, 4.121], [9.847, 5.114, 6.979], [0.402, 11.398, 3.012], [2.353, 11.558, 11.081], [11.481, 11.196, 10.234], [3.074, 9.14, 6.637], [4.599, 8.885, 8.946], [3.484, 3.449, 2.831], [7.842, 5.349, 3.339], [0.514, 9.633, 6.904], [6.92, 8.144, 8.354], [2.279, 2.743, 7.438], [10.575, 10.915, 5.241], [10.254, 11.249, 7.901], [9.018, 6.831, 5.153], [4.316, 8.639, 4.296], [4.919, 2.771, 10.75], [5.037, 4.844, 4.392], [7.161, 3.285, 4.781], [7.335, 0.805, 2.943], [3.49, 4.916, 0.055]], "Si": [[8.366, 3.93, 3.895], [5.608, 3.543, 5.212], [5.576, 1.666, 0.155], [1.188, 6.287, 4.374], [3.876, 4.98, 3.276], [2.021, 11.141, 3.118], [3.245, 2.305, 3.971], [10.748, 7.669, 2.571], [3.507, 11.081, 0.547], [7.073, 7.292, 9.739], [10.773, 4.418, 5.866], [10.742, 10.515, 3.68], [7.931, 11.544, 11.483], [10.177, 10.671, 9.427], [11.317, 11.041, 6.666], [1.084, 7.658, 0.271], [2.881, 8.877, 5.029], [0.94, 6.445, 9.075], [9.784, 7.611, 9.041], [7.825, 1.924, 1.875], [5.903, 8.863, 4.614], [7.677, 10.799, 2.741], [1.375, 10.505, 10.362], [5.482, 8.342, 7.63], [3.553, 6.372, 0.762], [2.399, 3.827, 8.589], [4.841, 8.662, 10.568], [8.151, 6.854, 3.795], [8.824, 6.335, 6.676], [1.219, 2.238, 6.316], [3.758, 3.826, 10.497], [1.832, 9.129, 7.696]], "Ti": [[5.752, 5.383, 7.789]]}}, "structure_relaxed_by_dft": {"cubic_cell_side_angstrom": 11.548, "positions_angstrom": {"O": [[4.433, 0.798, 0.907], [5.483, 3.83, 6.809], [2.201, 7.102, 1.328], [3.926, 4.463, 8.927], [2.312, 3.154, 10.081], [4.833, 6.855, 7.244], [7.536, 10.449, 1.11], [4.639, 2.274, 4.836], [1.634, 7.625, 8.221], [2.732, 10.439, 1.83], [7.321, 5.786, 6.939], [5.879, 9.106, 6.23], [9.112, 7.52, 2.658], [4.426, 9.957, 11.391], [6.387, 8.25, 10.841], [1.377, 5.042, 8.386], [6.532, 0.635, 10.884], [0.029, 6.467, 3.249], [2.887, 0.919, 3.27], [1.347, 9.127, 11.211], [10.912, 6.492, 9.09], [6.617, 10.015, 3.717], [6.457, 2.523, 1.204], [11.178, 8.986, 3.371], [2.47, 5.489, 3.862], [9.271, 7.623, 7.502], [11.388, 3.038, 6.436], [8.625, 7.125, 10.053], [8.684, 1.19, 0.693], [11.189, 7.695, 0.996], [1.795, 7.672, 4.914], [1.959, 2.576, 4.92], [0.442, 5.408, 5.519], [10.342, 9.052, 9.408], [6.307, 5.838, 9.515], [8.687, 3.023, 2.594], [9.24, 10.633, 3.057], [4.066, 7.376, 11.173], [2.016, 10.166, 8.901], [0.857, 0.67, 6.562], [9.789, 4.038, 4.629], [8.8, 11.009, 10.213], [1.315, 6.566, 10.629], [4.394, 6.0, 2.128], [2.206, 10.196, 4.404], [6.728, 7.548, 4.114], [9.82, 5.102, 6.974], [0.397, 11.393, 2.995], [2.355, 0.008, 11.07], [11.464, 11.186, 10.229], [3.078, 9.141, 6.627], [4.591, 8.876, 8.939], [3.495, 3.449, 2.831], [7.837, 5.336, 3.321], [0.509, 9.606, 6.887], [6.903, 8.121, 8.346], [2.274, 2.728, 7.447], [10.557, 10.902, 5.227], [10.247, 11.232, 7.887], [9.013, 6.823, 5.134], [4.303, 8.623, 4.284], [4.903, 2.762, 10.727], [5.026, 4.843, 4.419], [7.162, 3.29, 4.792], [7.31, 0.8, 2.925], [3.505, 4.918, 0.072]], "Si": [[8.363, 3.922, 3.891], [5.608, 3.537, 5.227], [5.567, 1.67, 0.152], [1.181, 6.277, 4.374], [3.878, 4.981, 3.287], [2.014, 11.132, 3.112], [3.255, 2.302, 3.968], [10.733, 7.66, 2.561], [3.506, 11.074, 0.552], [7.059, 7.27, 9.735], [10.761, 4.409, 5.868], [10.725, 10.508, 3.665], [7.914, 11.521, 11.459], [10.165, 10.659, 9.414], [11.304, 11.018, 6.65], [1.09, 7.653, 0.267], [2.87, 8.868, 5.021], [0.951, 6.441, 9.062], [9.776, 7.603, 9.027], [7.815, 1.921, 1.865], [5.891, 8.844, 4.604], [7.66, 10.78, 2.728], [1.376, 10.503, 10.349], [5.465, 8.329, 7.622], [3.562, 6.376, 0.778], [2.39, 3.823, 8.588], [4.839, 8.657, 10.56], [8.139, 6.844, 3.777], [8.81, 6.332, 6.658], [1.224, 2.226, 6.313], [3.75, 3.832, 10.494], [1.834, 9.125, 7.685]], "Ti": [[5.743, 5.378, 7.779]]}}, "run_times": ["melt and quench on the learned potential PET-MAD-S 1.6 (with VASP's single points, to correct its pressure), 6 runs (99 atoms): 4,328 to 8,093 s each on 4 vCPUs (AMD EPYC).", "r²SCAN+rVV10 relaxation in VASP, 6 runs (99 atoms): 255 to 538 s each on 16 vCPUs (AMD EPYC, Intel Xeon).", "r²SCAN response to a field in VASP, 4 runs (99 atoms): 989 to 1,604 s each on 16 vCPUs (AMD EPYC).", "r²SCAN+rVV10 force constants in VASP, 4 runs (99 atoms): 414 to 915 s each on 16 vCPUs (AMD EPYC, Intel Xeon).", "r²SCAN+rVV10 elastic constants in VASP, 6 runs (99 atoms): 635 to 1,643 s each on 16 vCPUs (AMD EPYC, Intel Xeon).", "HSE06 levels in VASP, 4 runs (99 atoms): 116 to 182 s each on 16 vCPUs (AMD EPYC, Intel Xeon).", "r²SCAN optical spectrum in VASP, 4 runs (99 atoms): 381 to 632 s each on 16 vCPUs (AMD EPYC, Intel Xeon).", "r²SCAN response to a field in VASP (again, by damped steps, as the Born charges had missed their sum rule), 3 runs (99 atoms): 912 to 2,859 s each on 16 vCPUs (AMD EPYC, Intel Xeon)."]}